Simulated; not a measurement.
{"formula": "Ba3Pd4Au4", "space_group": "I-43m", "property": "Mössbauer parameters", "of": {"nucleus": "197Au"}, "method": {"name": "r²SCAN", "program": "dft", "known_error": "Those of linear gold(I) were 11 to 38% too small, and those of square-planar gold(III) up to 1.9 mm/s off, most of all where the measured one is near zero."}, "notes": ["Spin–orbit coupling is left out, which can move the gradients at and beside Au. In our tests it moved some heavy elements' by next to nothing, and Bi's in Bi₂Se₃ by over half.", "The line was fitted to shifts from −1.47 to +2.45 mm/s, so one outside that range may be further off."], "values": {"sites": {"Au": {"isomer_shift_mm_per_s": null, "quadrupole_splitting_mm_per_s": -3.31, "Vzz_1e21_V_per_m2": -31.2, "asymmetry": 0, "Vzz_axis": "along ⟨111⟩ (towards a neighbouring Pd)"}}}, "structure": {"cell": {"a": 8.216}, "sites": [["Ba", "6b", 0, 0.5, 0.5], ["Pd", "8c", 0.1187, 0.1187, 0.1187], ["Au", "8c", 0.3019, 0.3019, 0.3019]], "relaxed_in": "r²SCAN", "starting_structure": "a calculated one from the Alexandria database"}, "ground_state": {"method": "r²SCAN", "program": "dft", "energy_above_hull_meV_per_atom": 62, "magnetic_order": "none"}, "notes_on_the_results": {"notes": ["The parameters are for atoms at rest. Velocities are for the γ ray of 77.3 keV. The splitting has the sign of eQVzz, for the ground level's tabulated quadrupole moment Q of +547 mb (Stone, IAEA, INDC(NDS)-0833, 2021).", "At Au the isomer shift comes out as +5.09 mm/s.", "By Löwdin's projections in the DFT code, Au's d orbitals hold 9.73 electrons, and dxy + dx²−y² − (dxz + dyz)/2 − dz² is +0.03, with z along the axis of Vzz. These counts move charge from anions to cations, so they compare only between sites with like neighbours, and to about 0.03 electron. A positive imbalance makes Vzz more positive, but uneven p orbitals, which aren't counted, often outweigh it.", "The isomer shift is against a source in Pt, from the density at the nucleus by a straight line that is fitted to the measured shifts of 12 sites. It misses those by nearly a fifth of their range, so the shift isn't given as a value."]}, "run_times": {"this_property": ["r²SCAN single point with electric field gradients (11 atoms, 9×9×9 k-mesh): 26 s on 4 vCPUs (Intel Xeon).", "r²SCAN single point with electric field gradients on a coarser k-mesh as a check (11 atoms, 7×7×7 k-mesh): 15 s on 4 vCPUs (Intel Xeon).", "r²SCAN single point (11 atoms, 7×7×7 k-mesh): 36 s on 4 vCPUs (Intel Xeon).", "Together these used 5.1 vCPU-minutes."]}}